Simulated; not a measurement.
{"formula": "Li2MgBr4", "space_group": "Cmmm", "property": "point defect", "of": {"defect": "Al on Mg's site"}, "method": {"name": "r²SCAN supercell at one k-point, searched from several starting structures in PBEsol, corrected for its size, and set against HSE06's band edges", "program": "VASP 6.6.1, with our DFT code for the band edges and the permittivity, and pydefect 0.10.1 for the correction"}, "notes": ["Charges from +1 to −1 were calculated, in a supercell of 56 atoms whose images lie 11.0 Å apart. There, at one mean-value k-point, away from Γ, VASP relaxed eleven defect structures with PBEsol, and then, with r²SCAN, the best at each charge that the defect held. A relaxation stops, often at its first step in the second functional, once it is predicted to gain under 4 meV more in the first or 8 meV in the second, and that gain is counted. One that runs out of steps may have up to 50 meV left. The size correction (after Kumagai and Oba) uses a static permittivity of 9.3 to 10.4 by axis.", "Aligned by the mean electrostatic potential, HSE06's valence-band top lies 0.47 eV below r²SCAN's, and its conduction-band bottom 0.06 eV below r²SCAN's, whose gap is 5.39 eV with the supercell's settings. Unless it is said below, a deep level stays put while those edges move, so its depth changes by that edge's shift.", "The remaining notes are on the crystal's structure and ground state.", "The gap of a halide in r²SCAN is typically 25 to 35% too narrow, by our tests."], "caution": "Some of these results are doubtful; see the notes after them.", "structure": {"cell": {"a": 7.791, "b": 11.025, "c": 3.864}, "sites": [["Li", "4e", 0.25, 0.25, 0], ["Mg", "2c", 0.5, 0, 0.5], ["Br", "4g", 0.2615, 0, 0], ["Br", "4j", 0, 0.2579, 0.5]], "relaxed_in": "r²SCAN", "starting_structure": "a calculated one from the Materials Project"}, "values": {"host_band_gap_eV": 5.8, "stable_charges": [1, -1], "further_charges_may_be_stable": true, "transition_levels": [{"charges": "+1/-1", "above_valence_band_eV": 4.27, "below_conduction_band_eV": 1.53}], "formation_energy_with_fermi_level_at_valence_band_top_eV": {"+1": -2.63, "0": 1.66, "-1": 5.91}, "formation_energy_with_fermi_level_in_mid_gap_eV": 0.27, "growth_for_these_energies": {"favours_the_defect": "most", "chemical_potentials_from_elements_at_0_K_eV": {"Al": 0.0, "Mg": -1.62}, "in_equilibrium_with": ["elemental Al", "solid LiBr from the Materials Project", "solid MgBr₂ from the Materials Project", "solid LiAlBr₄ from OQMD"]}, "capture_of_a_carrier": {"charge_before": -1, "captures": "hole", "zero_phonon_line_eV": 4.25, "relaxation_energy_eV": 1.45, "mean_phonon_energy_meV": 17, "huang_rhys_factor": 83.3, "classical_barrier_to_nonradiative_capture_eV": 1.35, "emission_peak_if_radiative_eV": 2.8, "emission_width_at_300_K_eV": 0.66}}, "ground_state": {"method": "r²SCAN", "program": "our DFT code", "energy_above_hull_meV_per_atom": 2, "magnetic_order": "none"}, "notes_on_the_results": {"notes": ["The level (+1/−1) takes more than one electron at once, but there the charge 0 lies 0.02 eV higher, so near that a negative U isn't shown.", "At a charge of +1, it has 6 Br at 2.52 Å, where Mg had 6 Br at 2.68 Å. At a charge of −1, it has 6 Br at 2.99 to 3.02 Å, where Mg had 6 Br at 2.68 Å.", "These energies put the crystal 2 meV per atom above its competing phases of other formulas, which is within the functional's error, so it is taken as level with them, which narrows the chemical potentials' range or fixes them.", "At a charge of −1 the defect can capture a hole from the valence-band top, which frees 4.25 eV. The atoms then move, by 6.5 amu^½ Å in mass-weighted distance, and give 1.45 eV to phonons, so the emission peaks at 2.80 eV. Of that relaxation, 0.39 eV is the correction for the cell's size, mostly for the ions' polarisation beyond it. The motion and its forces are only those within the cell. By the forces that set off that motion, the phonons' mean energy is 17 meV, and so the Huang–Rhys factor is 83. That makes the band 0.37 eV wide at half its height in the cold, and 0.66 eV at 300 K. The two states' parabolas cross 1.3 eV up, which is the classical barrier to capture without light. Any error in HSE06's gap passes into these energies. This capture is at the level (0/−1), 4.25 eV above the valence-band top and 1.55 eV below the conduction-band bottom. That isn't among the levels above, since the state at a charge of 0 misses being stable by 0.02 eV where it comes nearest. In that state, with one unpaired electron and 51% of the atoms' spin on one Al, it has 6 Br at 2.72 Å, where Mg had 6 Br at 2.68 Å. Stiff modes rule the phonons' mean energy, so the Huang–Rhys factor is a lower bound. The hole is taken from its band's edge, though by this method it first traps itself in this crystal, by 0.73 eV, which would lower the zero-phonon line by as much. In our tests in GaN, this method's emission peaks were 0.15 to 0.9 eV too low.", "Br₂ is taken as no richer than at 1000 K and 1 bar, and all else is at 0 K. With the Fermi level less than 2.63 eV above the valence-band top its energy is below zero, so it would form until it had pushed the Fermi level back.", "Only the nearest neighbours are listed, so longer bonds may be left out. HSE06 often makes so wide a gap too narrow, by a few tenths of an eV or, in the widest, by over 2 eV, so levels may lie further from one edge or both than is given, and one just inside the true gap may be missed. The edges' error also passes into the formation energies of charged states, and of those with a shallow or localised carrier.", "The remaining notes are on the crystal's structure and ground state.", "Learned potentials relaxed some other structures of this formula and put them higher, and DFT didn't calculate them, so one may still be lower."], "on_the_method": {"known_error": "Twenty donors' levels were 0.15 eV from measured ones on average, but the seven deeper than 0.1 eV were 0.4 off and the worst 1.4; formation energies were 0.5 eV off for Schottky and Frenkel pairs, nearly all in halides, and a like calculation of neutral oxygen vacancies was 0.8 eV off."}}, "run_times": {"this_property": ["Our DFT code, r²SCAN single point (7 atoms, 54 k-points): 5 s on 4 vCPUs (Intel Xeon).", "Our DFT code, HSE06 single point with band energies (7 atoms, 45 k-points, bands at 1 k-point): 10 s on 16 vCPUs (Intel Xeon).", "Our DFT code, r²SCAN single point with band energies (7 atoms, 128 k-points, bands at 4 k-points): 6 s on 4 vCPUs (Intel Xeon).", "Our DFT code, r²SCAN DFPT Γ-point phonons, permittivity and Born charges with their ground state (7 atoms, 54 k-points, further k-points of its own for the field's response): 15 s on 16 vCPUs (AMD EPYC).", "pydefect, finite-size charge corrections, 11 runs: 2 to 3 s each on 4 vCPUs (AMD EPYC), summing to 24 s.", "Its runs, timed or not, include those on the perfect crystal, and any on an element, but not those behind its hull of competing phases."]}}